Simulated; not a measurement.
{"formula": "Ti3Sn", "space_group": "Cmcm", "property": "surface energy and work function", "of": {"face": "(0 1 0)", "termination": "Ti, with Sn at 0.17 Å beneath it as cut"}, "method": {"name": "r²SCAN on a slab", "program": "dft", "known_error": "In our r²SCAN tests on four faces of Fe and Ni, work functions were 0.25 to 1.0 eV too low, and Fe's mean surface energy matched measurement; other magnets' are untested."}, "notes": ["The surface stress is rough: in our test on one face of a metal, it went from 0.8 to 1.9 N/m with the mesh and the thickness.", "The moments are sizes, for each element's outermost atoms, however deep those lie. Each is within a sphere whose radius is about 0.4 of its atom's shortest bond, so a change in that bond at the face changes the value by that alone.", "The cut breaks 29.4 Ti–Sn (2.86 to 3.12 Å) and 14.7 Ti–Ti (2.96 to 3.08 Å) bonds per nm², for the two new faces together.", "The slab is bare and stoichiometric. A learned potential (PET-OMat) chose its cut and starting positions, from which r²SCAN relaxed it. A reconstruction may have been missed, and no other thickness was tried.", "The values leave out spin–orbit coupling.", "The remaining notes are on the crystal's structure and ground state.", "r²SCAN can give a metal moments that are too large, or that the real one lacks, and can choose the wrong order."], "caution": "Some of these results are doubtful; see the notes after them.", "structure": {"cell": {"a": 5.736, "b": 10.628, "c": 4.739}, "sites": [["Ti", "4c", 0, 0.1826, 0.25], ["Ti", "8g", 0.2365, 0.9283, 0.25], ["Sn", "4c", 0, 0.6667, 0.25]], "relaxed_in": "r²SCAN", "starting_structure": "a calculated one from the Materials Project", "slab": {"atoms": 32, "thickness_A": 10.6, "surface_cell": {"a": 4.74, "b": 11.47, "gamma": 90.0}}}, "values": {"surface_energy_J_per_m2": 1.52, "work_function_eV": 4.01, "tensile_surface_stress_averaged_over_directions_N_per_m": 1.0, "outer_atoms_move_out_from_slab_middle_A": {"Ti": -0.12}, "moment_within_spheres_of_topmost_atoms_μB": {"Ti": 0.64}, "their_moment_within_spheres_in_the_crystal_μB": {"Ti": 0.57}}, "ground_state": {"method": "r²SCAN", "program": "dft", "energy_above_hull_meV_per_atom": 5, "magnetic_order": "antiferromagnetic"}, "notes_on_the_results": {"notes": ["The slab was started in the crystal's magnetic order, and no other was tried, but the spins of some Ti atoms near a face turned over.", "The remaining notes are on the crystal's structure and ground state.", "The crystal lies 5 meV per atom above another structure of this formula, one built by analogy in space group Pm-3n.", "In its magnetic order, a distortion strains the crystal by up to 0.9% and shifts atoms by up to 0.08 Å, which is averaged out in the structure that is given."]}, "run_times": {"this_property": ["The learned potential PET-OMat, first guess at the structure, which DFT may not use (16 atoms): 8 s on 4 vCPUs (AMD EPYC).", "The learned potential PET-OMat, screening and relaxations of candidate slabs, 3 runs (at most 96 atoms): from 27 s (1 face) to 1.9 min (12 faces) on 16 vCPUs (Intel Xeon), summing to 2.9 min.", "r²SCAN relaxation in a fixed cell, with its SCF unconverged, 2 runs (spin-polarised, cell with vacuum): 8.9 min (16 atoms, 56 k-points) and 10 min (32 atoms, 32 k-points) on 16 vCPUs.", "r²SCAN relaxation in a fixed cell (32 atoms, 32 k-points, spin-polarised, cell with vacuum, 15 steps): 2.0 h on 32 vCPUs (AMD EPYC).", "r²SCAN relaxation in a fixed cell, 2 runs (spin-polarised, cell with vacuum): 38 min (16 atoms, 56 k-points, 5 steps) and 49 min (48 atoms, 28 k-points, 6 steps) on 16 vCPUs.", "r²SCAN single point, 6 runs (spin-polarised): from 3.3 min (32 atoms, 60 k-points, cell with vacuum) to 3.6 h (48 atoms, 60 k-points, cell with vacuum) on 16 vCPUs, summing to 4.0 h.", "Together these used 157 vCPU-hours.", "These runs were for 3 cuts of its faces together."]}}